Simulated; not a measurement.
{"material": "amorphous HfSiO₄", "defect": "As in place of Hf", "method": "These results are calculated by density functional theory, in the hybrid HSE06 unless a key names another functional. The film is modelled by 6 periodic cells, with no surface, which were chosen from 8 for a low energy, a wide gap and few dangling bonds. First the learned potential PET-MAD-S 1.6 quenched them from the melt at about 70 K/ps, with springs to keep hot anions from pairing. r²SCAN then aged each by keeping whichever of over 100 local disturbances lowered it, and r²SCAN+rVV10 relaxed it to zero stress. Plain r²SCAN then relaxed its atoms once more. Each site is a random Hf atom of a cell. The film only relaxes about the defect, and isn't melted or annealed with it, so an impurity that was there during growth may be bonded otherwise. Our plane-wave PAW DFT code relaxed each charge at fixed volume and spin, first in r²SCAN (500 eV) from distorted starts and from the neighbouring charges' structures, and then in HSE06 (450 eV) from the best of those, at Γ. Spin–orbit coupling and zero-point motion are left out. Charged cells have Kumagai and Oba's correction, and vertical levels that of Gake et al., both in our own code, with the film's dielectric constants from perturbation theory in r²SCAN, at Γ in one to three of its cells.", "known_error": "In our tests, mostly on vacancies, H and main-group guests in oxides and nitrides, a site's thermodynamic level in HSE06 moved by 0.05 eV in VASP at the same structures (root mean square), by 0.2 in a cell four times as large, and by 0.2 with 60% more starts, which moved a mean of six sites by 0.1. Most hardly moved, and a few by 1 eV or more. Those starts moved HSE06's vertical levels by 0.4 eV, and formation energies in both HSE06 and r²SCAN by 0.2, apart from two sites in Si₃N₄. Where we compared them, HSE06's gaps of such cells lay from about 1.5 eV under measured ones (SiO₂ and AlN) to about 1 over (Nb₂O₅), so whether a level near an edge is in a real film's gap isn't settled.", "check_against_measurements": "In HSE06, eleven vertical levels in amorphous oxides were 0.9 eV from measured absorption, photoemission and detrapping energies (root mean square), which misses our bar of 0.6, though an absorption also has the attraction that these leave out. The error in a change was 1.2 eV, against 2.1 for predicting none. HSE06's thermodynamic levels in two silicate glasses failed against redox potentials in melts: under 80% of pairs were in order, and changes were worse than predicting none. A melt compensates each charge and these cells don't, and the errors follow the defect's charge, by about 1 eV for each unit.", "definitions": "A level is the Fermi level at which two relaxed charges are equal in energy, whatever barrier lies between them. A vertical level keeps the atoms of its first charge, and has no attraction between electron and hole. Each method's edges are its own highest filled and lowest empty levels of the same cell with nothing added. They can be tail states, and they and the film's own traps can lie on the miscoordinated atoms that a fast quench leaves. U is the level at which a charge gains an electron less that at which it loses one. It is given only at sites where every carrier is on or beside the defect, and the spin on the As changes in both steps with no bond between anions made or broken, so its mean needn't be the difference of the mean levels. A carrier counts as spread if under about half of it lies in a sphere of 15 atoms' volume. So small a cell can't hold a shallow, hydrogen-like state. A state with no unpaired electron is spin-restricted. Each method has its own state of each charge, which is the lowest that it found, except that one with a spread carrier has to be 0.7 eV lower to count, and one with a carrier trapped elsewhere 0.5 eV. Charges that weren't tried can be lower, as the film itself can trap further carriers. A bond is any contact within 0.45 Å of the covalent radii's sum that no third atom bridges at over 80°. Formation energies have the Fermi level at the method's own valence edge, and exchange atoms with black As and hcp Hf. They leave out what the glass itself gained, where undoing the defect shows a gain. If the As held all the change, its formal valence would be the charge plus 4. An atom's spin or share is that in its Voronoi cell.", "charges_tried": ["+1", "0", "−1"], "site": "4 of 6", "place_angstrom": [7.79, 4.68, 6.71], "bonds_of_the_Hf_that_was_there_in_r2scan": "O at 1.88, O at 2.10, O at 2.10, O at 2.14, O at 2.17, O at 2.22 Å", "the_host_cells_atoms_by_number_of_bonds_in_r2scan": {"Hf": {"5": 4, "6": 9, "7": 5}, "O": {"2": 37, "3": 33, "4": 2}, "Si": {"4": 18}}, "structure_before_relaxing_made_from_the_r2scan_host": {"lattice_angstrom": [[11.671, 0.136, -0.065], [0.136, 11.793, 0.113], [-0.066, 0.114, 11.023]], "positions_angstrom": {"Hf1": [11.41, 11.2, 8.56], "Hf2": [4.65, 9.94, 5.41], "Hf3": [6.62, 8.73, 2.95], "Hf4": [5.67, 0.86, 3.98], "Hf5": [9.27, 8.8, 1.05], "Hf6": [10.23, 3.2, 1.16], "Hf7": [3.83, 8.27, 1.97], "Hf8": [5.29, 6.45, 5.55], "Hf9": [5.61, 5.52, 9.22], "Hf10": [6.31, 8.98, 8.08], "Hf11": [10.28, 2.3, 8.36], "Hf12": [6.39, 11.01, 0.47], "Hf13": [8.24, 10.66, 5.15], "Hf14": [5.71, 2.35, 0.66], "Hf15": [7.97, 11.83, 8.65], "Hf16": [9.15, 7.39, 5.7], "Hf17": [9.25, 2.15, 4.93], "O18": [7.54, 10.64, 6.95], "O19": [0.67, 1.09, 8.43], "O20": [11.48, 3.58, 7.49], "O21": [1.17, 6.86, 9.68], "O22": [1.81, 2.32, 6.34], "O23": [0.93, 4.69, 5.54], "O24": [10.71, 7.82, 8.32], "O25": [3.38, 10.98, 4.02], "O26": [9.76, 3.53, 10.1], "O27": [8.96, 8.13, 10.3], "O28": [9.8, 1.26, 1.34], "O29": [9.29, 5.88, 3.7], "O30": [0.27, 10.84, 6.74], "O31": [4.72, 10.29, 7.57], "O32": [9.98, 5.2, 1.3], "O33": [6.14, 0.87, 2.03], "O34": [3.28, 0.73, 7.89], "O35": [2.2, 9.01, 2.75], "O36": [5.1, 0.8, 10.74], "O37": [0.75, 9.47, 9.25], "O38": [7.55, 3.04, 0.27], "O39": [1.28, 7.79, 7.23], "O40": [2.63, 3.85, 2.88], "O41": [7.49, 4.55, 8.91], "O42": [5.82, 8.44, 6.19], "O43": [0.48, 3.04, 1.47], "O44": [7.77, 3.82, 4.8], "O45": [8.24, 8.19, 7.69], "O46": [6.71, 10.28, 9.63], "O47": [8.19, 11.91, 10.83], "O48": [2.85, 3.02, 0.34], "O49": [10.01, 11.86, 4.85], "O50": [3.21, 7.4, 0.32], "O51": [4.95, 3.49, 9.88], "O52": [6.02, 0.78, 8.04], "O53": [11.15, 2.63, 5.03], "O54": [9.58, 10.19, 8.83], "O55": [1.72, 5.28, 0.78], "O56": [2.62, 9.2, 5.48], "O57": [9.0, 2.96, 6.75], "O58": [11.02, 7.04, 5.2], "O59": [4.76, 8.36, 3.94], "O60": [8.16, 2.05, 8.95], "O61": [5.77, 5.23, 7.15], "O62": [3.35, 5.34, 9.81], "O63": [4.64, 2.51, 4.15], "O64": [10.49, 0.72, 9.95], "O65": [5.55, 7.44, 8.97], "O66": [5.17, 9.63, 1.46], "O67": [9.67, 0.57, 7.51], "O68": [6.45, 5.68, 0.0], "O69": [5.45, 6.95, 2.13], "O70": [7.2, 4.95, 2.42], "O71": [1.85, 6.92, 4.72], "O72": [10.32, 10.45, 0.78], "O73": [4.59, 5.15, 4.21], "O74": [0.56, 10.4, 4.23], "O75": [7.75, 9.99, 1.79], "O76": [9.26, 3.27, 3.03], "O77": [0.17, 5.55, 3.18], "O78": [9.28, 5.81, 6.89], "O79": [6.27, 10.54, 4.17], "O80": [7.31, 6.32, 5.37], "O81": [7.77, 7.42, 1.72], "O82": [2.49, 3.04, 8.75], "O83": [10.49, 7.73, 2.14], "O84": [10.0, 9.55, 5.61], "O85": [8.04, 8.71, 4.37], "O86": [7.51, 0.94, 4.7], "O87": [4.97, 3.69, 1.9], "O88": [4.8, 0.22, 5.76], "O89": [3.67, 6.99, 6.59], "Si90": [9.37, 8.56, 8.81], "Si91": [6.72, 6.18, 1.47], "Si92": [3.33, 3.66, 9.94], "Si93": [0.61, 7.98, 8.66], "Si94": [10.43, 6.18, 2.49], "Si95": [9.82, 11.92, 0.34], "Si96": [11.12, 10.73, 5.34], "Si97": [4.7, 0.16, 7.4], "Si98": [4.22, 3.85, 3.33], "Si99": [2.11, 9.98, 4.02], "Si100": [0.49, 3.26, 6.1], "Si101": [2.05, 1.76, 7.84], "Si102": [0.53, 5.99, 4.7], "Si103": [2.3, 6.34, 10.68], "Si104": [8.12, 3.38, 9.85], "Si105": [1.89, 3.8, 1.45], "Si106": [8.33, 4.56, 3.47], "Si107": [2.34, 7.66, 6.06], "As108": [7.79, 4.68, 6.71]}}, "gap_in_hse06_ev": 5.93, "gap_in_r2scan_ev": 4.77, "levels": [{"charges": "+1/0", "above_valence_edge_in_hse06_ev": 2.85, "below_conduction_edge_in_hse06_ev": 3.08, "above_valence_edge_in_r2scan_ev": 1.88}, {"charges": "0/−1", "above_valence_edge_in_hse06_ev": 2.0, "below_conduction_edge_in_hse06_ev": 3.93, "above_valence_edge_in_r2scan_ev": 1.25}, {"charges": "+1/−1", "above_valence_edge_in_hse06_ev": 2.43, "below_conduction_edge_in_hse06_ev": 3.51, "above_valence_edge_in_r2scan_ev": 1.57}], "vertical_levels": [{"from_charge": "+1", "to_charge": "0", "above_valence_edge_in_hse06_ev": 5.24, "below_conduction_edge_in_hse06_ev": 0.7}, {"from_charge": "0", "to_charge": "+1", "above_valence_edge_in_hse06_ev": 0.62, "below_conduction_edge_in_hse06_ev": 5.32}, {"from_charge": "0", "to_charge": "−1", "above_valence_edge_in_hse06_ev": 3.91, "below_conduction_edge_in_hse06_ev": 2.03}, {"from_charge": "−1", "to_charge": "0", "above_valence_edge_in_hse06_ev": 0.4, "below_conduction_edge_in_hse06_ev": 5.53}], "u_by_charge_in_hse06_ev": {"0": -0.85}, "states_in_hse06": [{"charge": "+1", "unpaired_electrons": 0, "lowest_of_the_charges_tried_at_fermi_levels": "below 2.43 eV", "formation_energy_in_r2scan_ev": 5.89, "correction_included_in_hse06_ev": 0.02, "bonds_of_the_added_As": "O at 1.66, O at 1.69, O at 1.75, O at 1.84, O at 2.10 Å", "unpaired_electrons_tried_in_either_method": [0], "starts": {"HSE06": 1, "r²SCAN": 8}, "largest_force_ev_per_angstrom": 0.016, "relaxed_positions_of_atoms_that_moved_over_0.15_angstrom": {"Hf3": [6.66, 8.59, 3.06], "Hf4": [5.54, 0.76, 3.93], "Hf6": [10.06, 3.25, 1.35], "Hf8": [5.11, 6.49, 5.28], "Hf11": [10.39, 2.27, 8.63], "Hf16": [9.3, 7.66, 5.74], "Hf17": [9.12, 2.25, 4.81], "O19": [0.74, 1.11, 8.58], "O22": [1.68, 2.24, 6.38], "O29": [9.24, 6.07, 3.81], "O30": [0.33, 11.0, 6.75], "O40": [2.52, 3.74, 2.82], "O44": [7.53, 4.2, 4.89], "O48": [2.7, 3.01, 0.25], "O53": [10.98, 2.69, 5.18], "O57": [8.59, 3.13, 6.74], "O58": [11.04, 6.96, 5.45], "O61": [6.05, 5.16, 6.88], "O63": [4.52, 2.4, 4.09], "O65": [5.58, 7.34, 8.8], "O67": [9.73, 0.69, 7.6], "O69": [5.36, 6.91, 1.99], "O73": [4.42, 5.04, 4.15], "O74": [0.66, 10.6, 4.24], "O77": [0.07, 5.53, 3.32], "O78": [8.66, 5.91, 6.61], "O80": [6.89, 6.64, 4.29], "O84": [10.12, 9.67, 5.62], "O85": [8.22, 8.8, 4.4], "Si96": [11.19, 10.91, 5.33], "Si98": [4.09, 3.72, 3.26], "Si106": [7.77, 5.36, 3.76], "As108": [7.69, 4.57, 6.68]}}, {"charge": "0", "unpaired_electrons": 1, "carriers": "on or beside the defect", "formation_energy_in_r2scan_ev": 7.77, "bonds_of_the_added_As": "O at 1.69, O at 1.80, O at 1.86, O at 2.08, O at 2.26 Å", "atoms_with_most_spin": [{"atom": "As108", "spin": 0.37}, {"atom": "O61", "spin": 0.2, "from_the_added_atom_angstrom": 2.1, "bonds": "Hf at 2.05, As at 2.08, Hf at 2.18 Å"}, {"atom": "O57", "spin": 0.18, "from_the_added_atom_angstrom": 1.8, "bonds": "As at 1.80, Hf at 2.13, Hf at 2.34 Å"}], "unpaired_electrons_tried_in_either_method": [1], "starts": {"HSE06": 1, "r²SCAN": 14}, "largest_force_ev_per_angstrom": 0.021, "relaxed_positions_of_atoms_that_moved_over_0.15_angstrom": {"Hf3": [6.63, 8.58, 3.08], "Hf6": [10.08, 3.22, 1.31], "Hf8": [5.11, 6.43, 5.45], "Hf16": [9.19, 7.54, 5.73], "O29": [9.19, 6.05, 3.81], "O44": [7.54, 4.07, 4.85], "O57": [9.01, 3.14, 6.67], "O58": [10.97, 6.84, 5.51], "O61": [5.85, 5.31, 6.99], "O71": [1.68, 6.99, 4.73], "O73": [4.42, 5.05, 4.21], "O74": [0.62, 10.54, 4.2], "O76": [9.33, 3.15, 3.14], "O77": [0.02, 5.53, 3.31], "O78": [8.53, 5.82, 6.55], "O80": [6.86, 6.6, 4.36], "O85": [8.17, 8.77, 4.41], "Si98": [4.11, 3.74, 3.31], "Si106": [7.72, 5.32, 3.81], "As108": [7.68, 4.37, 6.69]}}, {"charge": "−1", "unpaired_electrons": 0, "carriers": "on or beside the defect", "lowest_of_the_charges_tried_at_fermi_levels": "above 2.43 eV", "formation_energy_in_r2scan_ev": 9.02, "correction_included_in_hse06_ev": 0.28, "bonds_of_the_added_As": "O at 1.75, O at 1.79, O at 1.92 Å", "unpaired_electrons_tried_in_either_method": [0, 2], "starts": {"HSE06": 1, "r²SCAN": 28}, "largest_force_ev_per_angstrom": 0.044, "relaxed_positions_of_atoms_that_moved_over_0.15_angstrom": {"Hf2": [4.65, 9.77, 5.49], "Hf4": [5.53, 0.72, 3.98], "Hf8": [5.07, 6.43, 5.52], "Hf16": [8.94, 7.31, 5.71], "Hf17": [9.27, 2.23, 4.7], "O24": [10.78, 7.77, 8.47], "O25": [3.61, 11.16, 3.9], "O29": [9.16, 5.98, 3.77], "O30": [0.31, 11.01, 6.63], "O35": [2.24, 9.33, 2.64], "O39": [1.27, 8.0, 7.23], "O41": [7.43, 4.61, 9.04], "O42": [6.01, 8.36, 6.17], "O44": [7.63, 3.88, 4.75], "O45": [8.39, 8.15, 7.64], "O49": [10.02, 12.04, 4.73], "O56": [2.47, 9.54, 5.34], "O57": [9.06, 3.05, 6.64], "O58": [10.82, 6.84, 5.58], "O61": [5.35, 5.43, 7.14], "O63": [4.51, 2.39, 4.17], "O68": [6.24, 5.68, 0.03], "O71": [1.56, 7.14, 4.75], "O73": [4.39, 5.05, 4.26], "O74": [0.69, 10.9, 4.07], "O77": [0.0, 5.58, 3.37], "O78": [8.39, 5.62, 6.55], "O80": [6.9, 6.46, 4.53], "O84": [10.17, 9.73, 5.36], "O88": [4.79, 0.06, 5.82], "O89": [3.65, 7.63, 6.31], "Si96": [11.21, 10.97, 5.17], "Si98": [4.1, 3.72, 3.37], "Si99": [2.21, 10.36, 3.87], "Si102": [0.39, 6.02, 4.88], "Si106": [7.72, 5.21, 3.82], "Si107": [2.16, 8.03, 5.94], "As108": [7.59, 4.07, 6.66]}}]}